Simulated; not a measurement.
{"material": "amorphous Sc₂Ti₂O₇ on AlGaAs₂", "family": "amorphous insulators on silicon, germanium and other cubic channels", "design": {"channel": "AlGaAs2", "host": "Ti", "guest": "Sc", "share": 0.5, "nitrogen": 0}, "what": "one periodic stack of amorphous Sc₂Ti₂O₇ and AlGaAs₂(001), with two interfaces", "formula": "Al24Ga24Sc24Ti24As40O96", "method": "A stack is periodic, with two abrupt interfaces on AlGaAs₂(001), and has no native oxide, interlayer, hydrogen or fixed charge. Both of the channel's faces end in Al and Ga. The insulator has just enough extra anions to take the electrons of the faces' cut bonds. The channel is an unstrained, ordered cell of eight atoms, and not a random alloy. The insulator was melted and quenched between the faces by the learned potential PET-MAD, with every mass set to 25 u, under restraints that keep the channel whole, its back bonds free of anions, the anions apart and the film unpolarised. Then r²SCAN relaxed it for up to about eight steps at one k-point, with the channel's inner planes held, and lined up the two sides by the potentials at their atoms. The insulator's edges are medians over 6 cells of the glass alone, which PET-MAD quenched and r²SCAN relaxed. They are from PBE0 with 1/ε∞ of exact exchange, in one snapshot of PET-MAD's zero-point and 300 K vibrations. The channel's edges are HSE06's at r²SCAN's lattice, with the valence edge raised as spin–orbit coupling raises r²SCAN's. The code is our DFT code, but for the channel's lattice and spin–orbit shift and the glass's ε∞, which are VASP's.", "check_against_measurements": {"summary": "This method failed its check, against internal photoemission from one group on 12 channels and photoemission from seven groups on silicon. Between channels, a change in the insulator's conduction edge over the channel's valence edge was 0.68 eV off (root mean square), where 0.5 was allowed and predicting no change gives 0.70. A change of insulator was 0.69 eV off for electrons, against 0.64, and 0.87 for holes, against 0.92. Without silica, both were about twice as far off as predicting no change. Against internal photoemission, the conduction edges of insulators other than silica lay 0.5 eV too low on silicon, on average, and 0.5 eV too high on germanium. Barriers for holes were 0.7 eV too high on average, and Al₂O₃'s and HfO₂'s on silicon 0.9 to 2.3 eV too high. Nine of the alloy channels weren't compared, SiGe among them. The channel's gap, which the barrier for electrons subtracts, is unchecked, as are the density, the permittivity and the bonds.", "properties": {}}, "caveats": ["The potential feels no long-range field, and it sets where the ions near the interface end up, and so the interface's dipole. Melting eight pairs again in r²SCAN moved their mean barriers by up to 0.7 eV, and the standard errors leave that out.", "A stack has a gap if r²SCAN gives it over 0.3 eV at its one k-point. The others are averaged in, and the mean is unsound if they are the majority.", "By our own rule, a cell is partly crystallised if its cations' strongest Bragg peak is over half a perfect crystal's. Glassy ones have 0.15 to 0.4 of it, and some lie between.", "The hybrid's gaps of these glasses can miss those of real films by about 2 eV either way. Silica's is 9.9 eV against a measured 8.9 (Afanas'ev and Stesmans, 2000)."], "this_stack": {"electron_barrier_ev": -0.168, "hole_barrier_ev": 3.521, "r2scan_gap_at_one_k_point_ev": 0.601}, "mean_of_all_stacks": {"electron_barrier_ev": 0.323, "hole_barrier_ev": 3.029, "percent_with_a_gap": 100.0}, "partly_crystallised": false, "strongest_bragg_peak_of_the_cations": 0.349, "mean_atom_of_the_channel_faces": {"bonds_to_insulator_anions": 2.125, "bonds_to_insulator_cations": 0.375, "bonds_along_the_face": 0.0, "share_with_under_four_bonds": 0.062}, "largest_force_left_ev_angstrom": 0.095, "quench_ps": 13.8, "structure_from_learned_potential": {"lattice_angstrom": [[11.347, 0.0, 0.0], [0.0, 11.347, 0.0], [0.0, 0.0, 30.974]], "sites_fractional": [["Al", 0.9734, 0.9529, 0.4629], ["Ga", 0.2467, 0.2607, 0.4649], ["Al", 0.962, 0.4836, 0.4839], ["Ga", 0.2531, 0.7527, 0.447], ["Al", 0.4698, 0.9764, 0.4608], ["Ga", 0.7662, 0.2698, 0.4498], ["Al", 0.4662, 0.4786, 0.4786], ["Ga", 0.7526, 0.7492, 0.4584], ["As", 0.1092, 0.3769, 0.4198], ["As", 0.3637, 0.1198, 0.4155], ["As", 0.1154, 0.8737, 0.4082], ["As", 0.3827, 0.6082, 0.4134], ["As", 0.6136, 0.3823, 0.4132], ["As", 0.8816, 0.1135, 0.4152], ["As", 0.6251, 0.8811, 0.415], ["As", 0.8767, 0.6104, 0.4168], ["Al", 0.0036, 0.2474, 0.3693], ["Ga", 0.2462, 0.0001, 0.3658], ["Al", 0.9924, 0.739, 0.3668], ["Ga", 0.2424, 0.491, 0.3694], ["Al", 0.4973, 0.2466, 0.3684], ["Ga", 0.7499, 0.0022, 0.3673], ["Al", 0.5014, 0.7476, 0.3683], ["Ga", 0.7476, 0.498, 0.3676], ["As", 0.1246, 0.125, 0.3206], ["As", 0.3754, 0.375, 0.3206], ["As", 0.1246, 0.625, 0.3206], ["As", 0.3754, 0.875, 0.3206], ["As", 0.6246, 0.125, 0.3206], ["As", 0.8754, 0.375, 0.3206], ["As", 0.6246, 0.625, 0.3206], ["As", 0.8754, 0.875, 0.3206], ["Al", 0.0, 0.0, 0.2748], ["Ga", 0.25, 0.25, 0.2748], ["Al", 0.0, 0.5, 0.2748], ["Ga", 0.25, 0.75, 0.2748], ["Al", 0.5, 0.0, 0.2748], ["Ga", 0.75, 0.25, 0.2748], ["Al", 0.5, 0.5, 0.2748], ["Ga", 0.75, 0.75, 0.2748], ["As", 0.1246, 0.375, 0.229], ["As", 0.3754, 0.125, 0.229], ["As", 0.1246, 0.875, 0.229], ["As", 0.3754, 0.625, 0.229], ["As", 0.6246, 0.375, 0.229], ["As", 0.8754, 0.125, 0.229], ["As", 0.6246, 0.875, 0.229], ["As", 0.8754, 0.625, 0.229], ["Al", 0.0, 0.25, 0.1832], ["Ga", 0.25, 0.0, 0.1832], ["Al", 0.0, 0.75, 0.1832], ["Ga", 0.25, 0.5, 0.1832], ["Al", 0.5, 0.25, 0.1832], ["Ga", 0.75, 0.0, 0.1832], ["Al", 0.5, 0.75, 0.1832], ["Ga", 0.75, 0.5, 0.1832], ["As", 0.1246, 0.125, 0.1374], ["As", 0.3754, 0.375, 0.1374], ["As", 0.1246, 0.625, 0.1374], ["As", 0.3754, 0.875, 0.1374], ["As", 0.6246, 0.125, 0.1374], ["As", 0.8754, 0.375, 0.1374], ["As", 0.6246, 0.625, 0.1374], ["As", 0.8754, 0.875, 0.1374], ["Al", 0.9995, 0.0028, 0.0925], ["Ga", 0.2478, 0.2521, 0.0909], ["Al", 0.9985, 0.502, 0.0906], ["Ga", 0.2506, 0.7512, 0.0897], ["Al", 0.497, 0.0036, 0.0899], ["Ga", 0.7443, 0.2578, 0.0886], ["Al", 0.4972, 0.5043, 0.0896], ["Ga", 0.7473, 0.7522, 0.0928], ["As", 0.1286, 0.3839, 0.0444], ["As", 0.3701, 0.1304, 0.043], ["As", 0.1206, 0.8816, 0.0454], ["As", 0.3861, 0.6413, 0.043], ["As", 0.6156, 0.3806, 0.0401], ["As", 0.8842, 0.1343, 0.0461], ["As", 0.628, 0.8779, 0.047], ["As", 0.871, 0.6299, 0.0469], ["Al", 0.0239, 0.2406, 0.9993], ["Ga", 0.2262, 0.0225, 0.9974], ["Al", 0.9756, 0.7736, 0.0027], ["Ga", 0.2746, 0.4981, 0.0006], ["Al", 0.4646, 0.2761, 0.9932], ["Ga", 0.7758, 0.9872, 0.0056], ["Al", 0.526, 0.761, 0.9903], ["Ga", 0.7263, 0.5356, 0.999], ["O", 0.231, 0.2916, 0.899], ["O", 0.0023, 0.8355, 0.6644], ["O", 0.4148, 0.1033, 0.7986], ["O", 0.6367, 0.4932, 0.7149], ["O", 0.9221, 0.1644, 0.5511], ["O", 0.3588, 0.2364, 0.6457], ["Sc", 0.7102, 0.0722, 0.6321], ["Sc", 0.5209, 0.2449, 0.51], ["Ti", 0.8944, 0.8202, 0.9174], ["O", 0.4995, 0.18, 0.9519], ["O", 0.1802, 0.4576, 0.6775], ["O", 0.1315, 0.6715, 0.5743], ["O", 0.6833, 0.2054, 0.59], ["Sc", 0.6113, 0.5468, 0.6521], ["O", 0.2066, 0.254, 0.8069], ["O", 0.6456, 0.6358, 0.8408], ["O", 0.3213, 0.9786, 0.8723], ["Sc", 0.1565, 0.9207, 0.8929], ["O", 0.98, 0.2996, 0.9483], ["Sc", 0.8514, 0.9752, 0.7571], ["O", 0.4868, 0.563, 0.7884], ["O", 0.4329, 0.706, 0.9453], ["Sc", 0.0648, 0.1626, 0.769], ["O", 0.5721, 0.8311, 0.5581], ["O", 0.875, 0.6267, 0.7943], ["Ti", 0.0997, 0.928, 0.7125], ["O", 0.4282, 0.0445, 0.7133], ["O", 0.7089, 0.1102, 0.7629], ["Ti", 0.9047, 0.082, 0.8619], ["O", 0.523, 0.759, 0.7321], ["Ti", 0.6589, 0.8081, 0.7085], ["O", 0.7945, 0.5245, 0.6498], ["O", 0.0198, 0.8097, 0.8797], ["O", 0.779, 0.722, 0.9022], ["O", 0.9658, 0.5386, 0.8898], ["O", 0.4918, 0.8073, 0.8689], ["Sc", 0.3396, 0.0461, 0.6466], ["O", 0.7932, 0.7224, 0.6952], ["Sc", 0.2626, 0.2876, 0.5788], ["O", 0.0604, 0.0784, 0.8874], ["O", 0.9355, 0.3192, 0.6682], ["O", 0.9848, 0.0539, 0.721], ["Ti", 0.21, 0.5871, 0.53], ["O", 0.8544, 0.3668, 0.4909], ["Sc", 0.7173, 0.5314, 0.5312], ["O", 0.7947, 0.1951, 0.8501], ["Ti", 0.8872, 0.419, 0.6256], ["O", 0.1848, 0.0213, 0.7623], ["O", 0.4404, 0.2546, 0.5668], ["Ti", 0.1746, 0.5481, 0.6276], ["Sc", 0.9782, 0.7402, 0.5363], ["O", 0.2766, 0.0125, 0.5839], ["O", 0.9812, 0.8414, 0.7509], ["O", 0.5682, 0.0423, 0.8748], ["O", 0.0706, 0.0101, 0.4987], ["O", 0.1283, 0.2533, 0.7162], ["Ti", 0.9269, 0.9081, 0.6182], ["O", 0.8777, 0.8783, 0.9778], ["O", 0.6948, 0.2014, 0.5003], ["Sc", 0.0345, 0.1653, 0.6616], ["Sc", 0.4452, 0.9698, 0.5651], ["O", 0.7635, 0.4424, 0.8683], ["Sc", 0.0157, 0.4123, 0.7261], ["O", 0.7385, 0.8299, 0.7626], ["O", 0.2052, 0.22, 0.5228], ["O", 0.0112, 0.3066, 0.868], ["Sc", 0.3367, 0.4422, 0.9074], ["O", 0.9759, 0.5928, 0.7138], ["O", 0.8722, 0.7468, 0.5954], ["Ti", 0.8832, 0.4109, 0.909], ["Ti", 0.4707, 0.7344, 0.5187], ["O", 0.2542, 0.9296, 0.9488], ["Sc", 0.3785, 0.7419, 0.6828], ["Sc", 0.8237, 0.6065, 0.8535], ["Ti", 0.3351, 0.9647, 0.7544], ["O", 0.2218, 0.5419, 0.9463], ["O", 0.2062, 0.5062, 0.8629], ["O", 0.246, 0.7617, 0.8925], ["Sc", 0.9192, 0.6615, 0.6536], ["O", 0.1643, 0.02, 0.6705], ["O", 0.0091, 0.5269, 0.623], ["Ti", 0.7719, 0.2459, 0.7937], ["O", 0.4268, 0.8802, 0.7932], ["Sc", 0.5857, 0.6657, 0.906], ["Ti", 0.1007, 0.2231, 0.914], ["Ti", 0.6741, 0.77, 0.5978], ["Ti", 0.3768, 0.8301, 0.9163], ["O", 0.9406, 0.0515, 0.8053], ["Sc", 0.1189, 0.6359, 0.9067], ["O", 0.1615, 0.7104, 0.4952], ["O", 0.7514, 0.9163, 0.6089], ["O", 0.2628, 0.846, 0.7226], ["O", 0.6608, 0.6116, 0.5857], ["Ti", 0.8003, 0.2518, 0.5437], ["O", 0.551, 0.3958, 0.6302], ["O", 0.8904, 0.5961, 0.5179], ["O", 0.6539, 0.3458, 0.7928], ["O", 0.9139, 0.281, 0.7653], ["O", 0.3871, 0.5882, 0.5132], ["O", 0.4279, 0.3453, 0.8404], ["Ti", 0.368, 0.2611, 0.7991], ["O", 0.8062, 0.4621, 0.9545], ["O", 0.3762, 0.3883, 0.9725], ["Sc", 0.2799, 0.3248, 0.6939], ["O", 0.5015, 0.515, 0.8941], ["O", 0.6353, 0.6554, 0.9728], ["Ti", 0.4516, 0.9838, 0.8425], ["O", 0.512, 0.0593, 0.617], ["O", 0.4075, 0.8349, 0.4768], ["O", 0.0463, 0.9081, 0.5792], ["O", 0.8429, 0.9618, 0.8894], ["O", 0.2515, 0.4696, 0.5845], ["O", 0.3986, 0.3408, 0.7445], ["O", 0.3573, 0.7896, 0.5573], ["O", 0.6733, 0.9705, 0.6944], ["O", 0.6169, 0.1912, 0.6774], ["Ti", 0.129, 0.3883, 0.8359], ["O", 0.5084, 0.9063, 0.9563], ["Ti", 0.591, 0.0941, 0.7194], ["Sc", 0.0958, 0.0915, 0.5507], ["O", 0.3877, 0.3429, 0.4807], ["O", 0.8978, 0.0619, 0.6381], ["Ti", 0.5738, 0.0489, 0.9353], ["O", 0.3657, 0.8719, 0.6413], ["O", 0.2373, 0.6859, 0.6468], ["O", 0.1038, 0.4859, 0.5111], ["O", 0.081, 0.4416, 0.785], ["O", 0.7143, 0.0614, 0.9583], ["O", 0.1254, 0.212, 0.6092], ["Sc", 0.5825, 0.4591, 0.8393], ["Sc", 0.5365, 0.7291, 0.8018], ["O", 0.0136, 0.7178, 0.9526], ["O", 0.4844, 0.0557, 0.5096], ["O", 0.814, 0.3983, 0.5732], ["O", 0.5831, 0.4268, 0.5133], ["Sc", 0.2276, 0.8281, 0.5986], ["O", 0.1282, 0.1456, 0.9729], ["O", 0.8856, 0.8376, 0.4878], ["Ti", 0.5264, 0.2486, 0.617], ["Ti", 0.496, 0.4881, 0.7356], ["Ti", 0.8941, 0.7037, 0.7466], ["O", 0.6328, 0.6748, 0.4971], ["O", 0.5962, 0.7445, 0.6506], ["O", 0.4335, 0.563, 0.6885]]}, "structure_after_r2scan": {"lattice_angstrom": [[11.347, 0.0, 0.0], [0.0, 11.347, 0.0], [0.0, 0.0, 30.974]], "sites_fractional": [["Al", 0.9778, 0.9552, 0.4621], ["Ga", 0.2572, 0.2582, 0.464], ["Al", 0.9764, 0.4809, 0.4817], ["Ga", 0.2316, 0.7376, 0.4431], ["Al", 0.4874, 0.9791, 0.4598], ["Ga", 0.7729, 0.2735, 0.4487], ["Al", 0.475, 0.4778, 0.4761], ["Ga", 0.7614, 0.7511, 0.4579], ["As", 0.1159, 0.3748, 0.42], ["As", 0.3678, 0.1161, 0.4154], ["As", 0.1119, 0.8743, 0.4063], ["As", 0.3829, 0.6119, 0.4135], ["As", 0.6168, 0.3825, 0.4126], ["As", 0.8841, 0.1158, 0.4148], ["As", 0.6343, 0.8808, 0.4135], ["As", 0.8797, 0.6094, 0.4164], ["Al", 0.0055, 0.2488, 0.3689], ["Ga", 0.248, 0.9999, 0.3653], ["Al", 0.9898, 0.7377, 0.3655], ["Ga", 0.2438, 0.4925, 0.3687], ["Al", 0.4981, 0.2462, 0.3682], ["Ga", 0.7535, 0.0048, 0.3662], ["Al", 0.5029, 0.7503, 0.3681], ["Ga", 0.7492, 0.4995, 0.3668], ["As", 0.1246, 0.125, 0.3206], ["As", 0.3754, 0.375, 0.3206], ["As", 0.1246, 0.625, 0.3206], ["As", 0.3754, 0.875, 0.3206], ["As", 0.6246, 0.125, 0.3206], ["As", 0.8754, 0.375, 0.3206], ["As", 0.6246, 0.625, 0.3206], ["As", 0.8754, 0.875, 0.3206], ["Al", 0.0, 0.0, 0.2748], ["Ga", 0.25, 0.25, 0.2748], ["Al", 0.0, 0.5, 0.2748], ["Ga", 0.25, 0.75, 0.2748], ["Al", 0.5, 0.0, 0.2748], ["Ga", 0.75, 0.25, 0.2748], ["Al", 0.5, 0.5, 0.2748], ["Ga", 0.75, 0.75, 0.2748], ["As", 0.1246, 0.375, 0.229], ["As", 0.3754, 0.125, 0.229], ["As", 0.1246, 0.875, 0.229], ["As", 0.3754, 0.625, 0.229], ["As", 0.6246, 0.375, 0.229], ["As", 0.8754, 0.125, 0.229], ["As", 0.6246, 0.875, 0.229], ["As", 0.8754, 0.625, 0.229], ["Al", 0.0, 0.25, 0.1832], ["Ga", 0.25, 0.0, 0.1832], ["Al", 0.0, 0.75, 0.1832], ["Ga", 0.25, 0.5, 0.1832], ["Al", 0.5, 0.25, 0.1832], ["Ga", 0.75, 0.0, 0.1832], ["Al", 0.5, 0.75, 0.1832], ["Ga", 0.75, 0.5, 0.1832], ["As", 0.1246, 0.125, 0.1374], ["As", 0.3754, 0.375, 0.1374], ["As", 0.1246, 0.625, 0.1374], ["As", 0.3754, 0.875, 0.1374], ["As", 0.6246, 0.125, 0.1374], ["As", 0.8754, 0.375, 0.1374], ["As", 0.6246, 0.625, 0.1374], ["As", 0.8754, 0.875, 0.1374], ["Al", 0.9991, 0.0033, 0.0921], ["Ga", 0.2474, 0.2519, 0.0913], ["Al", 0.9984, 0.5019, 0.0908], ["Ga", 0.2504, 0.7518, 0.0904], ["Al", 0.4974, 0.0033, 0.0899], ["Ga", 0.7445, 0.2574, 0.0892], ["Al", 0.498, 0.5038, 0.0895], ["Ga", 0.7478, 0.7518, 0.093], ["As", 0.1276, 0.3827, 0.0441], ["As", 0.3701, 0.1304, 0.0428], ["As", 0.1209, 0.8809, 0.045], ["As", 0.3854, 0.6422, 0.043], ["As", 0.6169, 0.3797, 0.0396], ["As", 0.883, 0.1349, 0.0452], ["As", 0.6273, 0.8761, 0.0464], ["As", 0.8715, 0.6302, 0.0464], ["Al", 0.0236, 0.2402, 0.9987], ["Ga", 0.2256, 0.0226, 0.9976], ["Al", 0.9752, 0.7745, 0.0022], ["Ga", 0.2734, 0.4978, 0.0017], ["Al", 0.4648, 0.2759, 0.9937], ["Ga", 0.7744, 0.9866, 0.0054], ["Al", 0.5246, 0.7574, 0.9902], ["Ga", 0.727, 0.5361, 0.999], ["O", 0.2379, 0.2926, 0.8991], ["O", 0.0149, 0.8321, 0.6628], ["O", 0.4203, 0.0947, 0.7982], ["O", 0.6479, 0.4838, 0.714], ["O", 0.9349, 0.165, 0.5502], ["O", 0.3731, 0.2331, 0.6443], ["Sc", 0.7249, 0.0681, 0.6291], ["Sc", 0.5322, 0.248, 0.5084], ["Ti", 0.895, 0.8213, 0.9169], ["O", 0.4988, 0.1807, 0.9516], ["O", 0.1916, 0.4554, 0.676], ["O", 0.145, 0.6673, 0.5746], ["O", 0.6957, 0.2033, 0.5881], ["Sc", 0.6265, 0.5419, 0.6522], ["O", 0.2165, 0.2527, 0.8067], ["O", 0.6483, 0.6329, 0.8398], ["O", 0.3228, 0.9747, 0.8718], ["Sc", 0.1577, 0.9188, 0.893], ["O", 0.9813, 0.2984, 0.947], ["Sc", 0.8723, 0.977, 0.7558], ["O", 0.4904, 0.5529, 0.7878], ["O", 0.4328, 0.7011, 0.9447], ["Sc", 0.0784, 0.1648, 0.7682], ["O", 0.5827, 0.8279, 0.5595], ["O", 0.8853, 0.6315, 0.794], ["Ti", 0.1192, 0.927, 0.7121], ["O", 0.4449, 0.0427, 0.7127], ["O", 0.7265, 0.1087, 0.7594], ["Ti", 0.9119, 0.0809, 0.861], ["O", 0.541, 0.7526, 0.7336], ["Ti", 0.6757, 0.8042, 0.7092], ["O", 0.8091, 0.5198, 0.6498], ["O", 0.0195, 0.8102, 0.8788], ["O", 0.7806, 0.722, 0.9011], ["O", 0.9673, 0.5394, 0.8891], ["O", 0.4911, 0.8029, 0.8686], ["Sc", 0.3545, 0.0427, 0.6441], ["O", 0.8061, 0.7137, 0.6953], ["Sc", 0.2749, 0.2851, 0.5774], ["O", 0.065, 0.0789, 0.8877], ["O", 0.9507, 0.3162, 0.6668], ["O", 0.0014, 0.055, 0.7196], ["Ti", 0.2234, 0.5841, 0.5299], ["O", 0.8627, 0.3694, 0.4897], ["Sc", 0.7319, 0.5291, 0.5296], ["O", 0.8053, 0.1955, 0.8473], ["Ti", 0.9011, 0.4161, 0.6245], ["O", 0.1981, 0.0221, 0.7601], ["O", 0.4529, 0.258, 0.5656], ["Ti", 0.1881, 0.5476, 0.6263], ["Sc", 0.9926, 0.7383, 0.534], ["O", 0.2906, 0.0075, 0.5826], ["O", 0.0015, 0.8414, 0.7491], ["O", 0.5687, 0.0384, 0.8754], ["O", 0.0782, 0.0113, 0.4969], ["O", 0.143, 0.2519, 0.7149], ["Ti", 0.941, 0.903, 0.6164], ["O", 0.8772, 0.8785, 0.9769], ["O", 0.7059, 0.2035, 0.4992], ["Sc", 0.0473, 0.1611, 0.6605], ["Sc", 0.4573, 0.9669, 0.5614], ["O", 0.7665, 0.4429, 0.8677], ["Sc", 0.0307, 0.4124, 0.7244], ["O", 0.762, 0.8345, 0.7597], ["O", 0.2177, 0.2168, 0.5221], ["O", 0.0209, 0.3082, 0.8668], ["Sc", 0.3388, 0.4444, 0.9098], ["O", 0.9916, 0.5925, 0.7132], ["O", 0.8866, 0.7431, 0.5952], ["Ti", 0.8854, 0.4118, 0.9091], ["Ti", 0.4872, 0.7306, 0.5187], ["O", 0.253, 0.9274, 0.9487], ["Sc", 0.3939, 0.7398, 0.6825], ["Sc", 0.827, 0.6077, 0.8527], ["Ti", 0.3504, 0.9666, 0.7541], ["O", 0.2208, 0.5415, 0.9467], ["O", 0.2129, 0.5066, 0.8627], ["O", 0.2455, 0.76, 0.8923], ["Sc", 0.9328, 0.6588, 0.6531], ["O", 0.1783, 0.0162, 0.6682], ["O", 0.0219, 0.5248, 0.622], ["Ti", 0.7849, 0.2452, 0.7912], ["O", 0.4333, 0.874, 0.7924], ["Sc", 0.5865, 0.6627, 0.9059], ["Ti", 0.106, 0.2246, 0.9137], ["Ti", 0.6864, 0.7661, 0.5979], ["Ti", 0.3753, 0.8278, 0.9174], ["O", 0.957, 0.0514, 0.8048], ["Sc", 0.1192, 0.6352, 0.9071], ["O", 0.1589, 0.7085, 0.4957], ["O", 0.7655, 0.9132, 0.6061], ["O", 0.2781, 0.8463, 0.7215], ["O", 0.6756, 0.609, 0.5849], ["Ti", 0.8124, 0.2514, 0.5423], ["O", 0.5664, 0.3931, 0.6288], ["O", 0.9069, 0.5936, 0.5163], ["O", 0.667, 0.3447, 0.791], ["O", 0.9276, 0.28, 0.7632], ["O", 0.3957, 0.5856, 0.5112], ["O", 0.4423, 0.3349, 0.8381], ["Ti", 0.3776, 0.2538, 0.7978], ["O", 0.8081, 0.4642, 0.9537], ["O", 0.3774, 0.39, 0.9733], ["Sc", 0.2927, 0.3226, 0.6918], ["O", 0.5042, 0.5113, 0.8927], ["O", 0.6357, 0.6545, 0.9717], ["Ti", 0.4557, 0.9734, 0.8436], ["O", 0.5232, 0.0576, 0.6134], ["O", 0.4416, 0.8393, 0.4811], ["O", 0.06, 0.9055, 0.5774], ["O", 0.8442, 0.9626, 0.8871], ["O", 0.2643, 0.4679, 0.5835], ["O", 0.4098, 0.3316, 0.7428], ["O", 0.3674, 0.783, 0.5574], ["O", 0.6829, 0.9655, 0.6909], ["O", 0.6324, 0.1866, 0.6746], ["Ti", 0.1389, 0.3882, 0.8353], ["O", 0.5047, 0.9034, 0.9561], ["Ti", 0.6078, 0.0899, 0.7168], ["Sc", 0.1078, 0.0881, 0.5493], ["O", 0.3963, 0.3427, 0.4797], ["O", 0.9106, 0.058, 0.6366], ["Ti", 0.5703, 0.0477, 0.9359], ["O", 0.3815, 0.8686, 0.6413], ["O", 0.2541, 0.6828, 0.6465], ["O", 0.1196, 0.4825, 0.5101], ["O", 0.0941, 0.4399, 0.7834], ["O", 0.7121, 0.0572, 0.9573], ["O", 0.1404, 0.2069, 0.6084], ["Sc", 0.5911, 0.4525, 0.8392], ["Sc", 0.5314, 0.7181, 0.8025], ["O", 0.0151, 0.7207, 0.9518], ["O", 0.4985, 0.062, 0.508], ["O", 0.8263, 0.3972, 0.5723], ["O", 0.5934, 0.4301, 0.5114], ["Sc", 0.2427, 0.8239, 0.5981], ["O", 0.1298, 0.1472, 0.9722], ["O", 0.8945, 0.837, 0.487], ["Ti", 0.5386, 0.2459, 0.6154], ["Ti", 0.5066, 0.4792, 0.7349], ["Ti", 0.9104, 0.7049, 0.746], ["O", 0.648, 0.6755, 0.4973], ["O", 0.6106, 0.7385, 0.6511], ["O", 0.4437, 0.5566, 0.6891]]}, "definitions": "The barrier for holes is the channel's valence edge less the insulator's, and that for electrons is the insulator's conduction edge less the channel's. By our own rule, the glass's valence edge passes over one filled level for every 20 anions, which in oxides usually puts it 0.2 to 0.7 eV under the highest, and with nitrogen can put it further. Its conduction edge passes over up to as many empty levels that are spread over fewer than ten atoms.", "run_times": ["r²SCAN and HSE06 on the channel's crystal in our DFT code (8 atoms): 41 s on 16 vCPUs (AMD EPYC).", "melt, quench and vibrations of the glass with PET-MAD, 6 runs (110 atoms): 2,311 to 3,301 s each on 4 vCPUs (AMD EPYC).", "r²SCAN relaxation of the glass in our DFT code, 6 runs (110 atoms): 186 to 826 s each on 16 vCPUs (AMD EPYC, Intel Xeon).", "levels of the glass in our DFT code, once with HSE06 and twice with dielectric-dependent PBE0, 6 runs (110 atoms): 238 to 871 s each on 16 vCPUs (AMD EPYC, Intel Xeon).", "melt and quench of the insulator on the channel with PET-MAD, 10 runs (232 atoms): 546 to 1,466 s each on 16 vCPUs (AMD EPYC, Intel Xeon).", "r²SCAN relaxation of the stack in our DFT code, 10 runs (232 atoms): 196 to 830 s each on 16 vCPUs (AMD EPYC, Intel Xeon)."]}